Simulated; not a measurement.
{"material": "amorphous SiO₂/largely crystalline HfO₂ with an oxide layer of 75% Ho and 25% Ba", "family": "dipole layers between amorphous silica and largely crystalline hafnia", "design": {"dopant": "Ba", "codopant": "Ho", "share": 75}, "added_cations_1e14_per_cm2": {"Ba": 1.81, "Ho": 5.44}, "method": "Learned potentials made this structure. NEP89 quenched the two films, and PET-MAD relaxed them, and then, with every mass set to 25 u, melted the middle of the stack at 5000 K, held it at 3200 K for 4.5 ps, cooled it to 1400 K in 9 ps and then to 100 K, and relaxed it. r²SCAN in our DFT code at 500 eV (PAW, Γ point, dipole correction) then relaxed it for up to 12 steps, towards 0.12 eV/Å. Atoms tagged 0 stayed where the potentials put them, and those tagged 2 moved as one body. The undoped stacks' and crystalline oxides' values were calculated beforehand in our DFT code, with the same PAW files. A threshold shift is the vacuum step of a blank, which is the same stack with a layer of HfO₂, less this stack's. The learned potential is poor for open 4f shells, so it melted Y in place of Ho, and only the DFT relaxation tells the two apart. There Ho is trivalent, with its 4f electrons held in the core, so their levels are left out of the gap.", "check_against_measurements": "This method missed its check: for six elements, differences between mean shifts were 0.32 V off, where 0.25 was allowed and predicting no change gives 0.44. That supports a large change's direction, and not its size. The other quantities are unchecked. No measured shift was compared for Ba. No measured shift was compared for Ho.", "limits": "There is no silicon channel, gate metal or fixed charge, and the layer was put at the interface by hand. The potentials have no explicit long-range electrostatics. PET-MAD's energies favour large dipoles more than r²SCAN's do, so it probably exaggerates differences between layers. The slab's free faces can set its gap. The melt's height is fixed by an assumed volume for each oxide, which the added thickness mostly repeats.", "note": "This is one small glass. Its step scatters from glass to glass by 0.6 to 1.2 V, depending on the layer, so only the mean of many is a prediction. A state's shares are as our DFT code divides it among the atoms, and another division would give other shares.", "caution": "Some of these results are doubtful; see the notes after them.", "zero_of_the_shifts": "The blank only adds HfO₂ to HfO₂, which should shift nothing, yet its vacuum step lies 0.26 ± 0.05 V from that of the stack with no layer, for an unknown cause. So the zero of these shifts is unsure by about that much, and those from the blank were mostly more negative than the measured ones.", "threshold_shift_of_all_cells_V": {"mean": -0.553, "standard_error": 0.078, "cells": 128, "mean_from_the_stack_with_no_layer": -0.289}, "r2SCAN": {"vacuum_step_hafnia_less_silica_eV": -0.812, "slab_gap_eV": 4.571, "highest_filled_state_shares": {"Si": 0.0, "O": 0.95, "Hf": 0.04, "Ho": 0.0, "Ba": 0.0}, "lowest_empty_state_shares": {"Si": 0.0, "O": 0.42, "Hf": 0.57, "Ho": 0.01, "Ba": 0.0}, "threshold_shift_V": -0.606, "largest_force_left_eV_per_angstrom": 0.059, "dopants": {"Ba": {"effective_coordination_number": 4.89, "oxygen_bond_angstrom": 2.707, "share_of_its_oxygens_on_Si": 0.8, "share_of_its_oxygens_on_Hf": 0.3}, "Ho": {"effective_coordination_number": 4.88, "oxygen_bond_angstrom": 2.244, "share_of_its_oxygens_on_Si": 0.74, "share_of_its_oxygens_on_Hf": 0.41}}, "Si_O_Si_bridges": 38, "oxygens_on_one_Si": 20, "O_O_bonds": 0}, "structure_from_the_learned_potentials": {"cell_angstrom": [10.5, 10.5, 29.0], "elements": "Si O O Si Si Si Si O O Si Si O Si O O O O O O Si O O Si O O O O Si O Si O Si O O O O O O Si O O O Si O Si O Si Si O Si O Si Si O O Si O O O O O O O Si O Si O O O O O O O O O Hf Hf Hf O O O Hf O Hf O Hf O Hf Hf Hf O O O Hf O O Hf Hf O O Hf Hf O O O Hf O O Hf O O Hf O O O O O Hf Hf O O Hf O O Hf O O Hf Hf O O O O O O O O O O O Hf O O O Ho O O O Ba O O O O Ho O O Ho O Ba Ho O Ho Ho", "tags": "0001100000110101011101100110010111110111010011111000110111100100101010101212122222122221221121121121212111221112112121221122122221112112112111221111111111111111111", "positions_angstrom": [[0.76, 0.581, 5.731], [4.452, 4.374, 7.897], [8.65, 3.185, 6.62], [6.876, 4.338, 12.076], [7.644, 7.14, 11.942], [4.683, 7.5, 6.431], [5.706, 1.906, 5.824], [0.191, 9.733, 6.438], [2.17, 0.05, 5.079], [8.631, 1.666, 6.031], [5.253, 6.651, 16.546], [4.588, 9.896, 11.758], [9.533, 9.768, 7.58], [2.524, 2.295, 12.374], [4.379, 6.017, 5.818], [0.397, 7.681, 13.802], [1.183, 1.844, 6.656], [2.569, 10.0, 10.033], [7.434, 4.157, 10.513], [6.166, 9.836, 12.396], [5.341, 3.475, 5.559], [3.839, 7.732, 10.301], [8.359, 5.283, 9.765], [3.704, 10.429, 7.334], [3.813, 7.754, 7.786], [5.205, 9.844, 9.236], [6.438, 5.995, 12.132], [9.352, 4.511, 7.224], [2.787, 3.875, 5.92], [2.38, 2.955, 13.82], [4.206, 8.718, 5.44], [0.178, 3.18, 15.784], [10.334, 9.922, 9.065], [8.766, 6.353, 10.982], [9.313, 7.086, 15.696], [6.067, 9.534, 13.951], [7.197, 1.58, 5.281], [6.674, 0.839, 12.088], [3.276, 4.248, 9.032], [4.858, 6.598, 18.206], [8.646, 0.603, 7.274], [3.765, 4.101, 10.55], [1.56, 3.396, 6.868], [2.054, 3.38, 8.413], [2.906, 7.257, 8.999], [5.399, 3.763, 12.453], [9.397, 8.009, 14.39], [1.515, 8.521, 12.891], [1.446, 7.94, 9.038], [7.62, 7.162, 7.579], [9.89, 1.242, 5.038], [4.726, 0.668, 8.364], [4.07, 9.369, 10.319], [1.879, 9.837, 13.72], [8.622, 8.436, 7.576], [1.089, 9.263, 9.903], [7.35, 6.402, 9.008], [4.138, 1.663, 9.454], [7.911, 3.751, 13.104], [9.582, 4.357, 8.82], [0.354, 4.46, 6.589], [0.73, 8.929, 11.464], [4.675, 0.869, 5.104], [4.265, 4.461, 6.273], [6.938, 8.569, 11.572], [3.661, 10.243, 5.709], [2.582, 5.727, 9.105], [8.454, 5.859, 6.995], [2.881, 4.538, 13.822], [5.608, 1.663, 7.441], [9.048, 9.57, 14.622], [6.298, 7.531, 6.692], [10.191, 4.939, 20.306], [6.606, 1.41, 23.96], [4.886, 8.313, 20.267], [5.168, 1.409, 22.434], [6.202, 1.444, 18.41], [10.424, 4.904, 22.43], [6.28, 10.158, 22.147], [9.051, 4.903, 23.898], [3.754, 6.664, 21.954], [10.418, 1.409, 22.431], [2.171, 3.179, 18.344], [5.166, 8.41, 22.44], [3.752, 10.162, 21.952], [7.753, 10.158, 23.532], [9.012, 3.149, 21.946], [3.466, 6.671, 19.796], [7.756, 6.657, 23.532], [7.757, 3.154, 23.53], [8.351, 7.331, 13.352], [1.488, 8.484, 16.39], [3.795, 8.414, 23.912], [0.999, 4.842, 18.658], [7.647, 4.866, 20.206], [9.006, 6.659, 21.947], [3.548, 10.256, 19.745], [8.885, 10.096, 19.763], [1.354, 8.409, 23.959], [2.41, 4.944, 20.138], [2.503, 6.659, 23.536], [8.76, 3.132, 19.841], [6.289, 3.157, 22.139], [10.148, 1.401, 20.265], [7.612, 9.864, 18.086], [3.546, 3.126, 19.841], [1.04, 3.157, 22.139], [6.612, 4.905, 23.96], [0.95, 1.478, 18.602], [5.087, 10.142, 18.429], [4.952, 3.164, 18.308], [2.505, 3.157, 23.533], [0.766, 2.994, 14.236], [6.05, 8.066, 16.577], [1.032, 6.659, 22.146], [2.156, 6.485, 18.104], [1.03, 10.16, 22.146], [8.834, 6.652, 19.905], [2.501, 10.16, 23.536], [9.047, 8.409, 23.902], [7.451, 6.57, 18.38], [6.271, 8.419, 18.718], [3.796, 1.409, 23.908], [3.762, 3.155, 21.95], [6.226, 4.849, 18.742], [6.281, 6.66, 22.148], [1.36, 4.906, 23.959], [10.417, 8.41, 22.432], [5.172, 4.906, 22.435], [10.183, 8.329, 20.218], [10.112, 6.528, 18.257], [7.664, 8.412, 20.169], [9.003, 10.16, 21.945], [4.896, 4.952, 20.277], [4.904, 1.443, 20.24], [6.607, 8.408, 23.962], [2.365, 1.407, 20.135], [10.361, 10.12, 18.349], [1.354, 1.412, 23.96], [7.679, 1.344, 19.807], [0.926, 8.306, 18.305], [4.01, 6.511, 15.584], [3.8, 4.908, 23.904], [9.046, 1.404, 23.905], [4.424, 1.987, 11.476], [6.273, 5.352, 16.479], [9.096, 3.404, 15.664], [3.177, 2.036, 14.916], [9.174, 1.616, 12.922], [10.129, 3.243, 18.392], [7.464, 3.353, 18.184], [2.405, 8.478, 19.702], [2.637, 7.341, 12.832], [1.874, 6.522, 15.427], [6.393, 1.216, 16.434], [0.674, 1.75, 16.459], [7.145, 9.811, 15.775], [2.421, 0.104, 17.968], [5.606, 3.186, 15.154], [2.105, 0.167, 15.706], [0.746, 4.66, 16.375], [3.879, 5.612, 12.194], [8.708, 5.342, 16.653]]}, "structure_after_r2SCAN": {"cell_angstrom": [10.5, 10.5, 29.0], "elements": "Si O O Si Si Si Si O O Si Si O Si O O O O O O Si O O Si O O O O Si O Si O Si O O O O O O Si O O O Si O Si O Si Si O Si O Si Si O O Si O O O O O O O Si O Si O O O O O O O O O Hf Hf Hf O O O Hf O Hf O Hf O Hf Hf Hf O O O Hf O O Hf Hf O O Hf Hf O O O Hf O O Hf O O Hf O O O O O Hf Hf O O Hf O O Hf O O Hf Hf O O O O O O O O O O O Hf O O O Ho O O O Ba O O O O Ho O O Ho O Ba Ho O Ho Ho", "tags": "0001100000110101011101100110010111110111010011111000110111100100101010101212122222122221221121121121212111221112112121221122122221112112112111221111111111111111111", "positions_angstrom": [[0.76, 0.581, 5.731], [4.452, 4.374, 7.897], [8.65, 3.185, 6.62], [7.018, 4.501, 12.148], [7.761, 7.278, 11.801], [4.683, 7.5, 6.431], [5.706, 1.906, 5.824], [0.191, 9.733, 6.438], [2.17, 0.05, 5.079], [8.631, 1.666, 6.031], [5.642, 6.46, 16.382], [4.654, 9.892, 11.742], [9.533, 9.768, 7.58], [2.821, 2.209, 12.279], [4.379, 6.017, 5.818], [0.535, 7.584, 13.813], [1.183, 1.844, 6.656], [2.561, 9.984, 10.02], [7.563, 4.212, 10.602], [6.257, 9.898, 12.29], [5.341, 3.475, 5.559], [3.82, 7.742, 10.313], [8.407, 5.315, 9.744], [3.704, 10.429, 7.334], [3.813, 7.754, 7.786], [5.202, 9.848, 9.231], [6.562, 6.138, 12.082], [9.352, 4.511, 7.224], [2.787, 3.875, 5.92], [2.597, 2.857, 13.709], [4.206, 8.718, 5.44], [0.484, 3.062, 15.682], [10.335, 9.879, 9.07], [8.868, 6.462, 10.847], [9.163, 7.291, 15.607], [6.288, 9.561, 13.839], [7.197, 1.58, 5.281], [6.686, 0.93, 11.985], [3.289, 4.237, 9.036], [5.244, 6.37, 18.021], [8.646, 0.603, 7.274], [3.876, 4.118, 10.523], [1.56, 3.396, 6.868], [2.054, 3.38, 8.413], [2.916, 7.246, 9.0], [5.554, 3.867, 12.454], [9.551, 8.084, 14.272], [1.635, 8.395, 12.863], [1.458, 7.925, 8.956], [7.62, 7.162, 7.579], [9.89, 1.242, 5.038], [4.726, 0.668, 8.364], [4.065, 9.386, 10.327], [2.033, 9.758, 13.577], [8.622, 8.436, 7.576], [1.106, 9.202, 9.884], [7.322, 6.371, 8.987], [4.132, 1.674, 9.431], [8.02, 4.016, 13.251], [9.582, 4.357, 8.82], [0.354, 4.46, 6.589], [0.84, 8.71, 11.424], [4.675, 0.869, 5.104], [4.265, 4.461, 6.273], [7.039, 8.686, 11.402], [3.661, 10.243, 5.709], [2.596, 5.715, 9.124], [8.454, 5.859, 6.995], [3.031, 4.462, 13.723], [5.608, 1.663, 7.441], [9.316, 9.676, 14.457], [6.298, 7.531, 6.692], [10.628, 4.783, 20.096], [7.045, 1.22, 23.761], [5.317, 8.111, 20.073], [5.607, 1.219, 22.236], [6.653, 1.255, 18.244], [10.862, 4.715, 22.231], [6.719, 9.968, 21.949], [9.49, 4.713, 23.7], [4.193, 6.475, 21.756], [10.857, 1.219, 22.232], [2.588, 3.005, 18.134], [5.604, 8.22, 22.241], [4.191, 9.972, 21.753], [8.192, 9.968, 23.333], [9.451, 2.959, 21.748], [3.876, 6.487, 19.613], [8.195, 6.467, 23.334], [8.196, 2.964, 23.331], [8.539, 7.513, 13.153], [1.881, 8.296, 16.186], [4.234, 8.224, 23.713], [1.412, 4.672, 18.452], [8.085, 4.697, 20.019], [9.445, 6.469, 21.749], [3.961, 10.078, 19.544], [9.303, 9.922, 19.573], [1.793, 8.22, 23.76], [2.832, 4.757, 19.933], [2.942, 6.469, 23.338], [9.188, 2.949, 19.655], [6.728, 2.967, 21.94], [10.584, 1.216, 20.075], [7.975, 9.742, 17.92], [3.972, 2.954, 19.634], [1.478, 2.967, 21.94], [7.051, 4.715, 23.761], [1.362, 1.307, 18.427], [5.48, 9.959, 18.233], [5.357, 2.993, 18.087], [2.944, 2.967, 23.335], [0.986, 2.86, 14.1], [6.334, 7.918, 16.419], [1.471, 6.469, 21.947], [2.558, 6.326, 17.927], [1.469, 9.97, 21.947], [9.267, 6.48, 19.703], [2.94, 9.97, 23.337], [9.486, 8.219, 23.704], [7.849, 6.401, 18.205], [6.678, 8.249, 18.545], [4.235, 1.22, 23.71], [4.2, 2.966, 21.752], [6.656, 4.655, 18.577], [6.72, 6.47, 21.95], [1.798, 4.716, 23.761], [10.856, 8.22, 22.233], [5.611, 4.716, 22.237], [10.626, 8.132, 20.01], [10.49, 6.363, 17.994], [8.1, 8.237, 19.972], [9.442, 9.97, 21.747], [5.323, 4.754, 20.09], [5.34, 1.271, 20.032], [7.046, 8.218, 23.764], [2.795, 1.231, 19.934], [10.76, 9.944, 18.15], [1.793, 1.222, 23.762], [8.116, 1.152, 19.665], [1.357, 8.144, 18.111], [4.444, 6.233, 15.369], [4.239, 4.718, 23.706], [9.485, 1.214, 23.706], [4.692, 2.071, 11.383], [6.706, 5.198, 16.321], [9.411, 3.328, 15.563], [3.38, 1.946, 14.821], [9.161, 1.754, 13.199], [10.556, 3.058, 18.209], [7.86, 3.12, 18.06], [2.838, 8.306, 19.511], [2.776, 7.215, 12.938], [2.312, 6.349, 15.211], [6.787, 1.088, 16.246], [0.982, 1.603, 16.297], [7.437, 9.654, 15.642], [2.799, -0.096, 17.767], [5.715, 3.076, 15.158], [2.38, 0.03, 15.539], [1.113, 4.543, 16.188], [4.059, 5.584, 12.156], [9.026, 5.374, 16.423]]}, "notes_on_the_results": {"known_limit": "Where our DFT code holds a lanthanide's 4f shell in the core, it uses pslibrary's PAW files with an added f projector. That projector was set by agreement with VASP, so a repeat in VASP isn't wholly independent. "}, "run_times": ["melt and quench of 2 cells with the learned potential PET-MAD, 64 runs (163 atoms): 2,783 to 5,676 s each on 4 vCPUs (AMD EPYC, Intel Xeon).", "r²SCAN relaxation in our DFT code, 128 runs (163 atoms): 131 to 1,271 s each on 16 vCPUs (AMD EPYC, Intel Xeon).", "HSE06 single point in our DFT code, 4 runs (163 atoms): 660 to 1,453 s each on 16 vCPUs (Intel Xeon)."]}